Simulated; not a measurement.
{"formula": "Ba2SrO3", "space_group": "Immm", "property": "point defect", "of": {"defect": "F on O's site", "site": ["O", "4j", 0.5, 0, 0.154]}, "method": {"name": "r²SCAN supercell at one k-point, searched from several starting structures in PBEsol, relaxed in VASP, given its energies by single points in our DFT code, corrected for its size, and set against HSE06's band edges", "program": "VASP 6.6.1 for the supercells' structures, with our DFT code for their energies, our DFT code for the band edges and the permittivity, and pydefect 0.10.1 for the correction", "known_error": "Twenty donors' levels were 0.15 eV from measured ones on average, but the seven deeper than 0.1 eV were 0.4 off and the worst 1.4; formation energies were 0.5 eV off for Schottky and Frenkel pairs, nearly all in halides, and a like calculation of neutral oxygen vacancies was 0.8 eV off. All those tests but the oxygen vacancies' had VASP's energies for the supercells, and not our DFT code's. The cells weren't relaxed again in our DFT code, which would usually change the energies only slightly."}, "notes": ["Charges from +1 to −1 were calculated, in a supercell of 54 atoms whose images lie 11.4 Å apart. There, at one mean-value k-point, away from Γ, VASP relaxed eleven defect structures with PBEsol, and then, with r²SCAN, the best at each charge that the defect held. A relaxation stops, often at its first step in the second functional, once it is predicted to gain under 4 meV more in the first or 8 meV in the second, and that gain is counted. One that runs out of steps may have up to 50 meV left. The size correction (after Kumagai and Oba) uses a static permittivity of 35 to 44 by axis. Of two sites it is on the one that is lowest at a charge of +1, by 0.06 eV in PBEsol. Its other charges were started only there, and on another site its levels may differ.", "The remaining notes are on the crystal's structure and ground state.", "The gap in r²SCAN is typically 20 to 30% too narrow, by our tests."], "caution": "Some of these results are doubtful; see the notes after them.", "structure": {"cell": {"a": 3.813, "b": 5.417, "c": 11.556}, "sites": [["Ba", "4i", 0, 0, 0.3346], ["Sr", "2a", 0, 0, 0], ["O", "2d", 0.5, 0, 0.5], ["O", "4j", 0.5, 0, 0.154]], "relaxed_in": "r²SCAN", "starting_structure": "a calculated one from the Alexandria database"}, "values": {"host_band_gap_eV": 3.54, "stable_charges": [1, 0], "further_charges_may_be_stable": true, "transition_levels": [{"charges": "+1/0", "above_valence_band_eV": 3.54, "below_conduction_band_eV": 0.0, "kind": "shallow donor"}], "formation_energy_with_fermi_level_at_valence_band_top_eV": {"+1": -3.06, "0": 0.48}, "formation_energy_with_fermi_level_in_mid_gap_eV": -1.28, "growth_for_these_energies": {"favours_the_defect": "most", "chemical_potentials_from_elements_at_0_K_eV": {"F": -6.25, "O": -5.46}, "in_equilibrium_with": ["the phases into which the crystal would decompose, in its place", "solid BaO from the Materials Project", "solid BaF₂ from the Materials Project", "solid Ba₂O from our own calculations"]}}, "ground_state": {"method": "r²SCAN", "program": "our DFT code", "energy_above_hull_meV_per_atom": 21, "magnetic_order": "none"}, "notes_on_the_results": {"notes": ["Aligned by the mean electrostatic potential, HSE06's valence-band top lies 0.74 eV below r²SCAN's, and its conduction-band bottom 0.31 eV above r²SCAN's, whose gap is 2.50 eV with the supercell's settings. Unless it is said below, a deep level stays put while those edges move, so its depth changes by that edge's shift.", "The formation energies and levels are from single points in our DFT code with r²SCAN, at the same k-point, on the structures that VASP relaxed: the perfect cell's and the defect's at a charge of +1. The elements' energies are our DFT code's too, as the chemical potentials are. The structures, the spins, the orbitals that decide which states count and the band masses are VASP's. So are r²SCAN's own gap and band edges above.", "The level (+1/0) is shallow: no deeper state of its electron was found by a search that began in PBEsol, and a hydrogen-like model with a calculated band mass of 0.49 free-electron masses binds it by under 0.01 eV.", "At a charge of +1, it has 2 Sr at 2.67 Å and 4 Ba at 2.79 to 2.93 Å, where O had 2 Sr at 2.61 Å and 4 Ba at 2.71 to 2.83 Å.", "These energies put the crystal 21 meV per atom above its competing phases of other formulas, which is within the functional's error, so it is taken as level with them, which narrows the chemical potentials' range or fixes them.", "At a charge of −1 the extra electrons spread widely from each of the search's usual starting structures that settled in PBEsol, whose conduction band lies too low. So four distorted starting structures were relaxed again at a k-point where that band lies 0.24 eV higher. None gave a settled structure with those electrons localised in the gap. A DX centre isn't ruled out.", "F₂ and O₂ are taken as no richer than at 1000 K and 1 bar, and all else is at 0 K. With the Fermi level less than 3.06 eV above the valence-band top its energy is below zero, so it would form until it had pushed the Fermi level back.", "Only the nearest neighbours are listed, so longer bonds may be left out. HSE06 often makes so wide a gap too narrow, by a few tenths of an eV or, in the widest, by over 2 eV, so levels may lie further from one edge or both than is given, and one just inside the true gap may be missed. The edges' error also passes into the formation energies of charged states, and of those with a shallow or localised carrier.", "Another form of this crystal is 2 meV per atom lower, so this one may be unstable to a distortion that this supercell can't hold."]}, "run_times": {"this_property": ["Our DFT code, r²SCAN single point, 3 runs: from 7 s (6 atoms, 72 k-points) to 24 s (54 atoms, 1 k-point) on 4 vCPUs, summing to 48 s.", "Our DFT code, HSE06 single point (6 atoms, 72 k-points): 13 s on 16 vCPUs (AMD EPYC).", "Our DFT code, r²SCAN single point with band energies (6 atoms, 144 k-points, bands at 4 k-points): 7 s on 4 vCPUs (AMD EPYC).", "Our DFT code, r²SCAN DFPT Γ-point phonons, permittivity and Born charges with their ground state (6 atoms, 128 k-points, further k-points of its own for the field's response): 13 s on 16 vCPUs (AMD EPYC).", "pydefect, finite-size charge corrections, 11 runs: 2 s each on 4 vCPUs, summing to 22 s.", "Its runs, timed or not, include those on the perfect crystal, and any on an element, but not those behind its hull of competing phases."]}}